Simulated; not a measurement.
{"formula": "Cs3Ir2O6", "space_group": "R-3", "property": "relaxed structure and formation energy", "method": {"name": "r²SCAN", "program": "Our DFT code, and our DFT code for spin–orbit coupling, in r²SCAN's locally collinear form", "known_error": "On oxides and halides in our tests, it missed measured formation enthalpies by 0.07 eV per atom and volumes by 1% on average. Its competing phases and elements may have used any of our builds. Put on one zero, their energies agreed within 0.13 meV per atom in nine of ten, but about one magnetic run in fifty ended in another state."}, "notes": ["A learned potential took the relaxation's first steps, and DFT finished it. No distortion of lower symmetry was looked for, except any that an order of spins or orbitals brings, so the crystal may be unstable against one.", "The values with spin–orbit coupling rest on a further run, with no atom moved and the spins started along c. All the others leave it out. In our tests on six compounds, our DFT code and VASP differed by 0.01 eV per atom on average in the coupling's effect on the formation energy.", "The hull is built from a list of measured and predicted phases of these elements, in the same method. Most of those were relaxed by a learned potential and then loosely by DFT, which in a few left the potential's cell as it was.", "In our tests the cohesive energies of 22 transition metals missed by 0.4 eV per atom on average, and a compound carries its elements' errors in proportion.", "A label such as Ir1 counts that element's sites, in the structure's order.", "The formation energy is relative to bcc Cs, fcc Ir and O₂ molecules.", "Our list of phases has no other structure of this formula, so none was compared.", "With spin–orbit coupling a gap in r²SCAN is usually too narrow, so it needn't be nearer the real one than the gap without.", "The magnetic orders were compared without spin–orbit coupling, which is strong on Ir, and can change which is lowest.", "r²SCAN can choose the wrong magnetic order, or give one to a crystal that really has none."], "caution": "Some of these results are doubtful; see the notes after them.", "structure": {"cell": {"a": 11.847, "c": 10.776}, "sites": [["Cs", "18f", 0.0272, 0.3973, 0.3328], ["Ir", "3a", 0, 0, 0], ["Ir", "3b", 0, 0, 0.5], ["Ir", "6c", 0, 0, 0.2502], ["O", "18f", 0.0192, 0.1345, 0.3767], ["O", "18f", 0.0268, 0.1363, 0.8747]], "relaxed_in": "r²SCAN", "before_relaxation": {"source": "a guess, made by putting other elements into another crystal's structure, and relaxing or resizing it with learned potentials", "space_group": "R-3", "cell": {"a": 11.836, "c": 10.636}, "sites": [["Cs", "18f", 0.0233, 0.3965, 0.3254], ["Ir", "3a", 0, 0, 0], ["Ir", "3b", 0, 0, 0.5], ["Ir", "6c", 0, 0, 0.2601], ["O", "18f", 0.0196, 0.1403, 0.3823], ["O", "18f", 0.0285, 0.1342, 0.8673]]}}, "values": {"formation_energy_eV_per_atom": -1.255, "energy_above_hull_meV_per_atom": 0, "cohesive_energy_eV_per_atom": 4.29, "band_gap_eV": 0.44, "gap_is_direct": true, "least_direct_gap_eV": 0.44, "density_g_per_cm3": 6.69, "volume_Å3_per_atom": 19.84, "magnetic_order": "ferrimagnetic", "kind_of_order_is_decided_in_this_method": true, "net_moment_μB_per_formula_unit": 0.0, "formation_energy_with_spin_orbit_eV_per_atom": -1.265, "band_gap_with_spin_orbit_eV": 0.0, "dimensions_of_bonding": 3, "is_polar": false, "nearest_neighbours_Å": {"Ir–O": 2.0, "Cs–O": 2.93}, "neighbours": {"Cs": "7 O (6 at 2.93 to 3.26 and 1 at 3.67 Å) and 1 Ir at 3.55 Å [1 more O at 4.20 Å]", "Ir1": "6 O at 2.00 Å [IrO₆ octahedron, angles 80 to 100°]", "Ir2": "6 O at 2.00 Å [IrO₆ octahedron, angles 81 to 99°]", "Ir3": "6 O (3 at 2.00 and 3 at 2.02 Å) [IrO₆ octahedron, angles 80 to 102°]", "O1": "2 Ir at 2.00 and 2.02 Å (84° apart) and 4 Cs (3 at 2.98 to 3.10 and 1 at 3.67 Å)", "O2": "2 Ir at 2.00 Å (85° apart) and 3 Cs (1 at 2.93, 1 at 2.98 and 1 at 3.26 Å)"}, "shortest_distances_of_other_pairs_Å": {"Ir–Ir": 2.69, "Cs–Cs": 3.77}, "lowest_mixture_of_other_formulas": [{"formula": "Cs3IrO4", "space_group": "I4/mmm", "share_of_atoms": 0.727, "formation_energy_eV_per_atom": -1.366, "structure_is_from": "Alexandria"}, {"formula": "IrO2", "space_group": "P4_2/mnm", "share_of_atoms": 0.273, "formation_energy_eV_per_atom": -0.949, "structure_is_from": "the Materials Project"}], "energy_above_that_mixture_meV_per_atom": -2}, "notes_on_the_results": {"notes": ["Through its 6 O, each Ir shares faces with 2 Ir. That count leaves out Cs.", "Its opposed Ir moments are equal, as in an antiferromagnet, and it counts as ferrimagnetic only because no symmetry relates their sites.", "In its magnetic order, a distortion shifts atoms by up to 0.03 Å, which is averaged out in the structure that is given.", "The band gap is direct, at the zone-boundary point k = (0, 1, 0.5). Both edges of the gap belong to the spin of the negative moments. The valence bands are as high at a point near k = (0, 0, 0.51), to within 0.01 eV. Here k is in the reciprocal axes of the conventional cell.", "With spin–orbit coupling it has no gap, as the valence and conduction bands, of both spins together, overlap by at least 0.09 eV.", "Without a U, the gap in r²SCAN of a compound with moments on an open d shell can be several times too narrow.", "The two runs' gaps are none with the coupling and 0.44 eV without it, where one under 0.05 eV counts as none. The run with the coupling was started afresh, and also from larger moments. They ended up to 0.9 meV per atom apart, and the lowest is given, though there may be lower states.", "With spin–orbit coupling, Ir's spin density can point many ways within each atom, and r²SCAN has no unique form for that. The run with it takes the locally collinear form, which follows the spin's direction at each point. The gap and Ir's spin can depend strongly on that choice, and on the code. The projected form, which is our DFT code's default and takes only the spin along one axis, tends to give narrower gaps, and the multicollinear form wider ones. None is known to be the most accurate. We haven't tested this form's energies or densities of states against another code."]}, "run_times": {"relaxation_and_ground_state": ["The learned potential PET-MAD, first guess at the structure, which DFT may not use (22 atoms): 16 s on 4 vCPUs (AMD EPYC).", "Our DFT code, r²SCAN single point, 2 runs (22 atoms): 12 s (3×3×3 k-mesh, spin-polarised) and 27 s (54 k-points, light settings) on 4 vCPUs.", "Our DFT code, r²SCAN single point, 20 runs (spin-polarised): from 6 s (22 atoms, 54 k-points, light settings) to 44 s (22 atoms, 250 k-points) on 16 vCPUs, summing to 6.9 min.", "Our DFT code, r²SCAN relaxation, 7 runs (22 atoms): from 23 s (100 k-points, 6 steps) to 6.3 min (54 k-points, spin-polarised, 31 steps) on 16 vCPUs, summing to 11 min.", "Our DFT code, r²SCAN single point, 2 runs (spin-polarised, light settings): 23 s (22 atoms, 54 k-points) and 49 s (44 atoms, 3×3×3 k-mesh) on 16 vCPUs (AMD EPYC).", "Our DFT code, r²SCAN single point with band energies, 2 runs (22 atoms, 100 k-points, spin-polarised): 61 s (bands at 72 k-points) and 2.1 min (bands at 67 k-points) on 16 vCPUs.", "Our DFT code, r²SCAN single point with band energies (22 atoms, 54 k-points, bands at 14 k-points, spin-polarised): 46 s on 16 vCPUs (Intel Xeon).", "Our DFT code, r²SCAN+SOC single point with band energies, 2 runs (22 atoms, 54 k-points, bands at 14 k-points, with a search for the band edges over many further k-points): 3.7 to 7.3 min each on 16 vCPUs (Intel Xeon).", "Together these used 9.1 vCPU-hours."]}}